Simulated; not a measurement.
{"material": "ZnS with Cd on 33.3% of the cation sites, stress-free", "series": ["ZnS with 16 X on cation sites, in a cell of 48 formula units, stress-free: the element X changes", "ZnS with n Cd on cation sites, in a cell of 48 formula units, stress-free: the number n changes"], "method": "Plane-wave PAW DFT in our DFT code, with static nuclei, in a neutral periodic cell of 48 formula units, Zn32Cd16S48. Structures were searched with the learned potential PET-MAD, which also proposed the steps, and relaxed on r²SCAN+rVV10's forces at the k-point (¼, ¼, ¼). Values in r²SCAN, PBEsol and LDA are each relaxed again in that functional, on its own lattice, and HSE06's are single points on the r²SCAN+rVV10 structures. Energies, gaps and charges are taken on four k-points that include Γ, after a search for lower electronic states, which also tries spin in the main method, and in the others if the gap is narrow. A gap is between the last filled and the first empty level there, a defect's included. The smooth cutoff is centred at 570 eV, or 510 eV in HSE06. The cell's size and c/a are free, and it keeps its hexagonal shape. The cations are in one fixed quasi-random arrangement. Coordinations are Hoppe's effective ones, with their weighted bond lengths. The dopants' and vacancies' sites aren't searched again in the reversed state, so it can differ in energy. Uniform reversal is a climbing elastic band on which the columns of atoms along c are held in step. The atoms are otherwise free. A barrier is its top over the starting state. That top wasn't tested for a second unstable direction, so a lower way may lie beside it. The polarisation is half the charge that a reversal moves along c, by Berry phases. Those phases, and the images' and the reversed state's energies, are at (¼, ¼, ¼). The steepest slope is the field along c at which the band's own path would run downhill throughout. Nothing is relaxed in a field, so it only estimates the intrinsic coercive field. Real films switch by nuclei and moving walls, at lower fields. The free path holds no atoms, and its barrier depends on the cell's size. It was searched with PET-MAD, on which its way between the saddles rests. The other methods have only the saddle that is highest in the main one.", "known_errors": ["The checks against measurements give mean differences, for r²SCAN+rVV10 unless another method is named. Our marks were set beforehand. A value's is in brackets, and changes between compositions or stresses have to be within 50% of their size, with 80% going the right way.", "The polarisation, against the remanent one of AlScN, AlBN, AlYN, AlGdN, GaScN and ZnMgO films: 7% off on 15 values (mark 10%); the changes are 37% off; 6 of 6 go the right way. This met our marks.", "The steepest slope of a uniform reversal's energy against its polarisation, in stress-free cells, against alloy films' coercive fields: 4.0 times as large on 9 values (mark 50%). This missed our marks. In clamped AlScN it's 6 times. Films switch by nuclei and moving walls.", "That slope's relative changes, against those of coercive fields: the changes are 39% off; 12 of 14 go the right way. This met our marks.", "Barriers have no measured values. Other dopants weren't checked, nor the effects of vacancies.", "VASP's r²SCAN+rVV10 differs by 1% on 6 barriers (of 228 meV per formula unit on average).", "In undoped crystals, on 24 barriers (of 409 meV per formula unit on average), the differences from the RPA are 3% for r²SCAN+rVV10, 4% for r²SCAN, 8% for PBEsol, 4% for LDA and 2% for HSE06.", "The free path is searched twice, the second time harder, and the lower sound one is kept. ", "Our DFT code warns that the Berry phases' mesh is coarse, but 2×2×4 k-points changed 7 polarisations by 0.2% at most.", "Another quasi-random arrangement of the dopants changed 12 uniform barriers by 4% on average, and 19 meV per formula unit at most."], "starting_state": {"r²SCAN+rVV10": {"a_A": 3.905, "c_A": 6.392, "c_over_a": 1.637, "mean_u": 0.3747, "least_and_most_buckling_of_a_column_A": [0.67, 0.88], "volume_per_cation_site_A3": 42.2, "by_element": {"Zn": {"coordination": 4.0, "bond_A": 2.339, "bader_charge_e": 0.97}, "Cd": {"coordination": 4.0, "bond_A": 2.512, "bader_charge_e": 0.93}, "S": {"coordination": 3.9, "bond_A": 2.382, "bader_charge_e": -0.96}}}, "gap_eV": {"r²SCAN+rVV10": 2.24, "HSE06": 2.91}}, "uniform_reversal": {"by the layered hexagonal structure": {"motion": "Each buckled layer flattens, and buckles the other way.", "barrier_meV_per_formula_unit": {"r²SCAN+rVV10": 288.9, "r²SCAN": 291.9, "PBEsol": 286.8, "LDA": 303.0, "HSE06": 290.4}, "polarisation_uC_per_cm2": {"r²SCAN+rVV10": 60.2, "r²SCAN": 59.6, "PBEsol": 60.5, "LDA": 62.2}, "steepest_slope_as_a_field_there_and_back_MV_per_cm": {"r²SCAN+rVV10": [32.7, 32.9], "r²SCAN": [30.4, 30.6], "PBEsol": [35.4, 35.8]}, "reversed_state's_energy_meV_per_formula_unit": {"r²SCAN+rVV10": 0.1, "r²SCAN": 0.1, "PBEsol": 0.1, "LDA": 0.1}, "no_field": "In LDA the band takes another way, or is too irregular for one.", "r²SCAN+rVV10": {"anions'_mean_travel_against_the_cations_A": 1.601, "effective_charge_of_an_anion_over_that_travel_e": -1.98, "images": {"charge_switched_uC_per_cm2": [0.0, 2.5, 6.7, 14.9, 28.1, 43.6, 60.3, 77.0, 92.5, 105.5, 113.7, 117.9, 120.4], "energy_meV_per_formula_unit": [0.0, 13.2, 50.5, 110.7, 192.0, 261.9, 289.2, 262.1, 192.4, 111.6, 51.2, 13.5, 0.1], "largest_force_left_eV_per_A": 0.04}}, "top": {"r²SCAN+rVV10": {"a_A": 4.082, "c_A": 5.801, "c_over_a": 1.421, "mean_u": 0.5002, "least_and_most_buckling_of_a_column_A": [0.0, 0.0], "volume_per_cation_site_A3": 41.86, "by_element": {"Zn": {"coordination": 3.4, "bond_A": 2.323, "bader_charge_e": 1.0}, "Cd": {"coordination": 4.2, "bond_A": 2.556, "bader_charge_e": 0.98}, "S": {"coordination": 3.5, "bond_A": 2.382, "bader_charge_e": -0.99}}}, "gap_eV": {"r²SCAN+rVV10": 1.85, "HSE06": 2.53}}}}, "lowest_free_path_found": {"search": "PET-MAD relaxed 10 paths, towards 1 reversed state. The one that was kept, by its r²SCAN+rVV10 top, began as the route by the layered hexagonal structure, taken by single columns. It has 22 high summits in PET-MAD, of which r²SCAN+rVV10 refined 1.", "barrier_meV_per_formula_unit": {"r²SCAN+rVV10": 81.1, "r²SCAN": 73.8, "PBEsol": 73.7, "LDA": 83.1, "HSE06": 67.3}, "r²SCAN+rVV10": {"barrier_eV_per_cell": 3.89, "barrier_over_the_lowest_uniform_one": 0.28, "columns_at_the_top": {"under a fifth of the way": 13, "on their way": 1, "over four fifths of the way": 10}}, "top": {"r²SCAN+rVV10": {"a_A": 3.937, "c_A": 6.442, "c_over_a": 1.636, "mean_u": 0.4835, "least_and_most_buckling_of_a_column_A": [-0.87, 0.9], "volume_per_cation_site_A3": 43.25, "by_element": {"Zn": {"coordination": 3.9, "bond_A": 2.338, "bader_charge_e": 0.98}, "Cd": {"coordination": 4.0, "bond_A": 2.514, "bader_charge_e": 0.94}, "S": {"coordination": 3.8, "bond_A": 2.382, "bader_charge_e": -0.96}}}, "gap_eV": {"r²SCAN+rVV10": 2.26, "HSE06": 2.93}}}, "changes": {"from": "ZnS, stress-free", "the barrier to uniform reversal by the layered hexagonal structure, in meV per formula unit": {"r²SCAN+rVV10": -60.8, "r²SCAN": -57.0, "PBEsol": -54.4, "LDA": -58.6, "HSE06": -44.7, "methods_agree_on_the_sign": "yes"}, "the barrier on the lowest free path found, in meV per formula unit": {"r²SCAN+rVV10": -6.7, "r²SCAN": -7.1, "PBEsol": -7.2, "LDA": -7.0, "HSE06": -6.4, "methods_agree_on_the_sign": "yes"}, "the polarisation that reverses by the layered hexagonal structure, in μC/cm²": {"r²SCAN+rVV10": -4.0, "r²SCAN": -3.9, "PBEsol": -3.9, "LDA": -3.9, "methods_agree_on_the_sign": "yes"}}, "r²SCAN+rVV10_structure_at_the_top_by_the_layered_hexagonal_structure": {"cell_A": [[12.246, 0.0, 0.0], [0.0, 14.141, 0.0], [0.0, 0.0, 11.602]], "fractional_positions": {"Zn": "0.0016 0.0166 0.9821; 0.1619 0.2494 0.9504; 0.0020 0.1621 0.2380; 0.9897 0.0019 0.4563; 0.1604 0.2509 0.4857; 0.9909 0.1670 0.6992; 0.1549 0.4166 0.7135; 0.9999 0.6752 0.2024; 0.1635 0.9230 0.2279; 0.9893 0.4991 0.4659; 0.9934 0.6668 0.7324; 0.1584 0.9202 0.7120; 0.3336 0.1651 0.2202; 0.4980 0.4036 0.2225; 0.5094 0.2473 0.4832; 0.3328 0.4985 0.9665; 0.5005 0.7415 0.9777; 0.5015 0.9254 0.2258; 0.5105 0.7516 0.4588; 0.5087 0.9105 0.7071; 0.8368 0.2490 0.9838; 0.6649 0.1626 0.2138; 0.6753 0.9996 0.4722; 0.8288 0.2471 0.4558; 0.6786 0.1628 0.7273; 0.8343 0.4148 0.7162; 0.6639 0.4985 0.9886; 0.8331 0.9221 0.2024; 0.6713 0.4993 0.4521; 0.8322 0.7520 0.4688; 0.6777 0.6694 0.7175; 0.8392 0.9217 0.7345", "Cd": "0.1644 0.4082 0.2218; 0.9984 0.4892 0.9687; 0.1697 0.7569 0.9654; 0.1572 0.7507 0.4689; 0.3352 0.9974 0.9655; 0.5006 0.2554 0.9569; 0.3381 0.0052 0.4704; 0.3307 0.1624 0.7181; 0.5100 0.4211 0.7152; 0.3323 0.6666 0.2233; 0.3333 0.4945 0.4706; 0.3345 0.6700 0.7137; 0.6633 0.9983 0.9665; 0.8347 0.4126 0.2205; 0.8296 0.7535 0.9681; 0.6698 0.6699 0.2206", "S": "0.9948 0.0024 0.2210; 0.1660 0.2330 0.2217; 0.9955 0.1663 0.4733; 0.1484 0.4126 0.4615; 0.0008 0.0047 0.7175; 0.1515 0.2541 0.7148; 0.9985 0.1751 0.9642; 0.1784 0.4091 0.9742; 0.9997 0.5150 0.2156; 0.1582 0.7574 0.2186; 0.9847 0.6592 0.4808; 0.1551 0.9272 0.4521; 0.9959 0.4993 0.7198; 0.1542 0.7579 0.7157; 0.0005 0.6632 0.9542; 0.1542 0.9282 0.9880; 0.3371 0.0020 0.2223; 0.4980 0.2434 0.2212; 0.3341 0.1832 0.4764; 0.5156 0.4102 0.4774; 0.3321 0.9831 0.7136; 0.5165 0.2408 0.7184; 0.3237 0.1715 0.9621; 0.4989 0.4292 0.9601; 0.3442 0.4914 0.2256; 0.4991 0.7663 0.2222; 0.3441 0.6743 0.4694; 0.5152 0.9145 0.4811; 0.3191 0.4921 0.7117; 0.5170 0.7480 0.7145; 0.3395 0.6601 0.9678; 0.4995 0.9001 0.9519; 0.6670 0.9983 0.2192; 0.8362 0.2365 0.2265; 0.6674 0.1618 0.4567; 0.8307 0.4122 0.4672; 0.6725 0.0011 0.7197; 0.8319 0.2516 0.7134; 0.6754 0.1717 0.9845; 0.8187 0.4086 0.9696; 0.6533 0.4917 0.2208; 0.8446 0.7611 0.2195; 0.6712 0.6644 0.4600; 0.8334 0.9152 0.4716; 0.6851 0.5101 0.7202; 0.8342 0.7573 0.7178; 0.6598 0.6598 0.9781; 0.8475 0.9275 0.9655"}}, "run_times": ["one route's r²SCAN+rVV10 relaxations and elastic bands in our DFT code, with starts and steps from PET-MAD (96 atoms): 1,254 s on 8 vCPUs (AMD EPYC 9755).", "a search for paths with PET-MAD, and its r²SCAN+rVV10 saddles in our DFT code, 2 runs (96 atoms): 2,070 to 3,476 s each on 16 vCPUs (Intel Xeon 6975P-C).", "r²SCAN+rVV10 single points in our DFT code, with a search for lower electronic states and Bader charges (96 atoms): 1,483 s on 8 vCPUs (AMD EPYC 9755).", "the phases, bands and saddle relaxed again in r²SCAN, in our DFT code, with steps from PET-MAD (96 atoms): 1,731 s on 8 vCPUs (AMD EPYC 9755).", "r²SCAN single points in our DFT code, with a search for lower electronic states (96 atoms): 224 s on 8 vCPUs (AMD EPYC 9755).", "the phases, bands and saddle relaxed again in PBEsol, in our DFT code, with steps from PET-MAD (96 atoms): 1,106 s on 8 vCPUs (AMD EPYC 9755).", "PBEsol single points in our DFT code, with a search for lower electronic states (96 atoms): 204 s on 8 vCPUs (AMD EPYC 9755).", "the phases, bands and saddle relaxed again in LDA, in our DFT code, with steps from PET-MAD (96 atoms): 1,478 s on 8 vCPUs (AMD EPYC 9755).", "LDA single points in our DFT code, with a search for lower electronic states (96 atoms): 158 s on 8 vCPUs (AMD EPYC 9755).", "HSE06 single points in our DFT code, with a search for lower electronic states (96 atoms): 53 s on one H100.", "r²SCAN+rVV10 single points in our DFT code, with a search for lower electronic states and Berry phases (96 atoms): 519 s on 8 vCPUs (AMD EPYC 9755).", "r²SCAN single points in our DFT code, with a search for lower electronic states and Berry phases (96 atoms): 414 s on 8 vCPUs (AMD EPYC 9755).", "PBEsol single points in our DFT code, with a search for lower electronic states and Berry phases (96 atoms): 332 s on 8 vCPUs (AMD EPYC 9755).", "LDA single points in our DFT code, with a search for lower electronic states and Berry phases (96 atoms): 333 s on 8 vCPUs (AMD EPYC 9755)."]}